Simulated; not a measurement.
{"material": "amorphous SiO₂/largely crystalline HfO₂ with an oxide layer of Mo, at 3.6×10¹⁴ cations/cm²", "family": "thinner and thicker dipole layers between amorphous silica and largely crystalline hafnia", "design": {"dopant": "Mo", "codopant": null, "share": 50, "cations": 4}, "added_cations_1e14_per_cm2": {"Mo": 3.63}, "method": "Learned potentials made this structure. NEP89 quenched the two films, and PET-MAD relaxed them, and then, with every mass set to 25 u, melted the middle of the stack at 5000 K, held it at 3200 K for 4.5 ps, cooled it to 1400 K in 9 ps and then to 100 K, and relaxed it. r²SCAN at 500 eV (PAW, Γ point, dipole correction) then relaxed it for up to 12 steps, towards 0.12 eV/Å. Atoms tagged 0 stayed where the potentials put them, and those tagged 2 moved as one body. The undoped stacks' and crystalline oxides' values were calculated beforehand in the DFT code, with the same PAW files. A threshold shift is the vacuum step of a blank, which is the same stack with a layer of HfO₂, less this stack's. The blank's layer has as many cations as this one. What HSE06 adds to the blank is taken from a blank with eight. No cell was tested for whether bonds still join the silica to the hafnia.", "check_against_measurements": "At this dose the method failed its check. With La, Al and Y, mean shifts from the blank were 0.165 V off, where predicting no shift gives 0.166, though the three came out in the measured order. From the stack with no layer, which wasn't the check's zero, they were 0.05 V off. The measured values were interpolated or scaled from other doses, and the other elements and quantities are unchecked at this one. No measured shift was compared for Mo.", "limits": "There is no silicon channel, gate metal or fixed charge, and the layer was put at the interface by hand. The potentials have no explicit long-range electrostatics. PET-MAD's energies favour large dipoles more than r²SCAN's do, so it probably exaggerates differences between layers. The slab's free faces can set its gap. The melt's height is fixed by an assumed volume for each oxide, which the added thickness mostly repeats.", "note": "This is one small glass. Its step scatters from glass to glass by 0.6 to 1.2 V, depending on the layer, so only the mean of many is a prediction. A state's shares are as the DFT code divides it among the atoms, and another division would give other shares.", "zero_of_the_shifts": "The blank only adds HfO₂ to HfO₂, which should shift nothing, yet its vacuum step lies 0.21 ± 0.05 V from that of the stack with no layer, for an unknown cause. So the zero of these shifts is unsure by about that much, and those from the blank were mostly more negative than the measured ones. This layer's mean shift is negative from the blank and positive from the stack with no layer, so the calculation doesn't show which way it moves a threshold.", "r2SCAN": {"vacuum_step_hafnia_less_silica_eV": -1.895, "slab_gap_eV": 2.933, "highest_filled_state_shares": {"O": 0.95, "Si": 0.04, "Hf": 0.0, "Mo": 0.01}, "lowest_empty_state_shares": {"O": 0.42, "Si": 0.0, "Hf": 0.03, "Mo": 0.55}, "threshold_shift_V": 0.645, "largest_force_left_eV_per_angstrom": 1.037, "dopants": {"Mo": {"effective_coordination_number": 3.64, "oxygen_bond_angstrom": 1.764, "share_of_its_oxygens_on_Si": 0.13, "share_of_its_oxygens_on_Hf": 0.47}}, "Si_O_Si_bridges": 47, "oxygens_on_one_Si": 3, "O_O_bonds": 0}, "structure_from_the_learned_potentials": {"cell_angstrom": [10.5, 10.5, 29.0], "elements": "O O Si O O O O O O Si Si Si Si O O Si O Si O O O Si Si O O Si O O Si O O O O Si O Si Si O O Si O O O O O O O O Si O O O Si O O O O Si Si Si Si O Si Si O O O O O Si O O Hf O O Hf O Hf Hf O O O Hf Hf O O Hf O Hf O Hf O O O Hf O Hf O O O O O Hf O O O O O O O O O O O O O O O O Hf O O Hf Hf O O O Hf O O Hf Hf O O O Hf O O Hf Hf O Hf Hf Hf O O O O Mo O Mo O O Mo O O O O O Mo", "tags": "1100100101001000111011101110101010011110011010010110010101100001001110102121212121212111222222121111122122221112111121111112112222112222122121221111111111111111", "positions_angstrom": [[4.074, 4.924, 17.682], [4.298, 8.693, 10.005], [0.344, 5.976, 6.368], [9.718, 9.804, 5.557], [4.287, 1.894, 10.267], [4.152, 6.838, 8.055], [7.251, 0.693, 5.441], [8.814, 4.351, 11.24], [0.529, 8.757, 7.676], [6.822, 9.843, 11.527], [0.458, 9.596, 9.048], [3.5, 6.407, 6.628], [5.31, 5.388, 11.822], [6.832, 5.11, 6.918], [0.654, 3.058, 8.1], [5.507, 4.121, 6.787], [6.9, 10.228, 9.948], [9.522, 8.604, 11.388], [7.884, 5.73, 9.273], [6.113, 8.684, 8.061], [1.704, 2.514, 10.356], [5.403, 3.021, 9.8], [8.196, 5.798, 10.878], [4.323, 5.068, 6.171], [0.401, 9.039, 12.182], [1.848, 9.512, 11.574], [5.108, 2.592, 17.697], [5.189, 3.599, 8.295], [0.468, 2.102, 9.412], [5.562, 2.706, 5.915], [6.822, 5.961, 11.717], [8.28, 10.356, 7.644], [7.982, 2.311, 12.608], [6.818, 10.139, 8.328], [4.544, 0.043, 5.525], [2.947, 1.953, 11.23], [4.204, 3.401, 13.703], [5.842, 8.631, 11.951], [9.642, 9.162, 9.868], [5.759, 1.071, 6.078], [3.595, 9.379, 7.675], [4.269, 6.516, 11.361], [6.971, 2.636, 10.132], [9.48, 6.137, 7.298], [3.201, 2.866, 12.536], [8.721, 3.647, 7.648], [3.735, 7.748, 5.666], [1.716, 9.209, 9.994], [0.486, 8.895, 6.041], [9.574, 2.105, 10.287], [9.203, 7.009, 11.293], [1.92, 6.02, 6.846], [4.563, 8.34, 8.479], [6.787, 8.403, 19.564], [1.916, 9.595, 5.597], [1.793, 9.266, 14.923], [0.292, 7.362, 5.472], [4.403, 8.094, 11.497], [6.781, 1.62, 13.521], [8.717, 0.44, 6.173], [3.476, 9.358, 6.047], [0.119, 4.393, 5.89], [10.071, 3.192, 6.884], [8.314, 2.814, 11.073], [9.642, 1.796, 6.171], [0.574, 0.648, 8.672], [3.049, 8.647, 12.281], [2.374, 0.524, 11.789], [7.019, 0.485, 14.802], [8.234, 5.179, 7.785], [8.29, 9.395, 12.06], [5.866, 0.78, 7.674], [6.676, 5.886, 22.032], [0.303, 1.188, 15.315], [4.927, 7.0, 21.741], [6.886, 6.968, 17.962], [6.674, 4.513, 23.504], [4.838, 4.139, 19.414], [1.428, 3.223, 23.132], [9.217, 5.086, 15.247], [3.177, 4.514, 23.503], [4.495, 9.538, 15.043], [8.427, 8.473, 23.128], [3.282, 3.118, 16.973], [1.429, 9.728, 21.546], [1.304, 2.814, 17.658], [8.414, 4.306, 19.459], [10.12, 3.101, 19.633], [3.175, 5.886, 22.03], [3.176, 9.763, 23.504], [10.177, 0.64, 22.028], [10.176, 4.516, 23.505], [3.177, 2.073, 23.559], [6.677, 7.323, 23.557], [1.569, 9.483, 19.46], [1.428, 4.477, 21.548], [10.286, 6.912, 18.392], [10.119, 5.636, 19.968], [8.684, 5.542, 17.879], [3.2, 8.225, 19.68], [3.049, 1.141, 16.15], [8.425, 4.478, 21.549], [8.427, 3.222, 23.132], [10.264, 0.453, 19.859], [10.177, 2.074, 23.556], [3.176, 7.322, 23.555], [4.927, 1.751, 21.742], [10.177, 7.326, 23.556], [3.04, 6.995, 16.114], [10.234, 8.383, 19.81], [7.469, 3.002, 15.1], [8.425, 9.727, 21.544], [1.428, 8.041, 17.946], [3.162, 3.065, 19.401], [0.964, 0.042, 17.673], [5.641, 10.397, 17.516], [8.426, 7.002, 21.741], [3.204, 5.573, 19.94], [6.638, 5.647, 19.616], [6.751, 1.618, 18.299], [1.333, 5.519, 18.024], [6.594, 0.41, 19.89], [10.163, 1.681, 18.209], [6.676, 0.637, 22.032], [6.715, 3.108, 19.668], [8.466, 0.449, 17.961], [10.176, 9.766, 23.498], [1.428, 8.473, 23.128], [4.926, 9.724, 21.547], [1.428, 1.754, 21.741], [8.514, 9.476, 19.42], [1.456, 4.138, 19.452], [4.928, 4.475, 21.546], [6.677, 2.073, 23.558], [6.677, 9.764, 23.503], [4.927, 8.47, 23.13], [6.623, 5.442, 16.444], [8.426, 1.754, 21.74], [3.176, 0.637, 22.032], [3.101, 6.764, 18.144], [1.426, 7.003, 21.74], [4.905, 9.343, 19.434], [10.176, 5.888, 22.032], [4.928, 3.222, 23.13], [4.966, 4.753, 13.257], [4.97, 7.7, 18.015], [5.068, 4.253, 10.74], [1.945, 6.486, 13.658], [5.992, 9.8, 15.787], [3.418, 3.626, 15.094], [2.985, 7.566, 14.427], [6.259, 0.576, 12.366], [8.406, 2.98, 17.662], [1.562, 0.215, 15.92], [4.561, 7.257, 13.848], [8.637, 8.063, 17.879], [5.374, 2.305, 13.908], [3.242, 0.195, 19.801], [6.768, 8.273, 16.009], [7.998, 4.32, 16.118]]}, "structure_after_r2SCAN": {"cell_angstrom": [10.5, 10.5, 29.0], "elements": "O O Si O O O O O O Si Si Si Si O O Si O Si O O O Si Si O O Si O O Si O O O O Si O Si Si O O Si O O O O O O O O Si O O O Si O O O O Si Si Si Si O Si Si O O O O O Si O O Hf O O Hf O Hf Hf O O O Hf Hf O O Hf O Hf O Hf O O O Hf O Hf O O O O O Hf O O O O O O O O O O O O O O O O Hf O O Hf Hf O O O Hf O O Hf Hf O O O Hf O O Hf Hf O Hf Hf Hf O O O O Mo O Mo O O Mo O O O O O Mo", "tags": "1100100101001000111011101110101010011110011010010110010101100001001110102121212121212111222222121111122122221112111121111112112222112222122121221111111111111111", "positions_angstrom": [[4.727, 5.155, 17.607], [4.291, 8.661, 10.017], [0.344, 5.976, 6.368], [9.718, 9.804, 5.557], [4.364, 1.813, 10.222], [4.152, 6.838, 8.055], [7.251, 0.693, 5.441], [8.88, 4.34, 11.165], [0.529, 8.757, 7.676], [6.908, 9.775, 11.432], [0.458, 9.596, 9.048], [3.5, 6.407, 6.628], [5.364, 5.355, 11.743], [6.832, 5.11, 6.918], [0.654, 3.058, 8.1], [5.507, 4.121, 6.787], [6.995, 10.298, 9.916], [9.575, 8.603, 11.399], [7.889, 5.75, 9.268], [6.113, 8.684, 8.061], [1.804, 2.498, 10.33], [5.468, 2.952, 9.753], [8.24, 5.794, 10.862], [4.323, 5.068, 6.171], [0.468, 9.01, 12.173], [1.906, 9.482, 11.528], [5.774, 2.844, 17.767], [5.189, 3.599, 8.295], [0.546, 2.098, 9.399], [5.562, 2.706, 5.915], [6.888, 5.88, 11.733], [8.28, 10.356, 7.644], [8.046, 2.242, 12.47], [6.818, 10.139, 8.328], [4.544, 0.043, 5.525], [3.038, 1.897, 11.199], [4.378, 3.415, 13.629], [6.059, 8.461, 11.654], [9.658, 9.15, 9.877], [5.759, 1.071, 6.078], [3.595, 9.379, 7.675], [4.347, 6.434, 11.15], [7.058, 2.607, 10.014], [9.48, 6.137, 7.298], [3.365, 2.758, 12.54], [8.721, 3.647, 7.648], [3.735, 7.748, 5.666], [1.73, 9.197, 9.959], [0.486, 8.895, 6.041], [9.667, 2.09, 10.272], [9.222, 7.013, 11.313], [1.92, 6.02, 6.846], [4.563, 8.34, 8.479], [7.534, 8.768, 19.53], [1.916, 9.595, 5.597], [2.389, 9.478, 14.863], [0.292, 7.362, 5.472], [4.502, 7.994, 11.52], [6.852, 1.514, 13.28], [8.717, 0.44, 6.173], [3.476, 9.358, 6.047], [0.119, 4.393, 5.89], [10.071, 3.192, 6.884], [8.387, 2.81, 10.959], [9.642, 1.796, 6.171], [0.574, 0.648, 8.672], [3.091, 8.608, 12.22], [2.424, 0.494, 11.761], [7.395, 0.644, 14.614], [8.234, 5.179, 7.785], [8.374, 9.46, 12.066], [5.866, 0.78, 7.674], [7.456, 6.236, 21.971], [1.234, 1.572, 15.192], [5.707, 7.35, 21.68], [7.64, 7.319, 17.962], [7.454, 4.863, 23.443], [5.574, 4.419, 19.362], [2.208, 3.573, 23.071], [9.583, 5.166, 14.931], [3.958, 4.864, 23.442], [5.102, 9.498, 15.101], [9.207, 8.823, 23.067], [3.981, 3.331, 16.966], [2.209, 10.078, 21.485], [2.081, 3.097, 17.7], [9.196, 4.654, 19.42], [10.908, 3.45, 19.654], [3.956, 6.236, 21.969], [3.956, 10.113, 23.443], [10.957, 0.99, 21.967], [10.957, 4.866, 23.444], [3.957, 2.423, 23.498], [7.457, 7.672, 23.496], [2.342, 9.81, 19.398], [2.208, 4.827, 21.488], [11.059, 7.263, 18.32], [10.876, 6.0, 19.902], [9.465, 5.851, 17.769], [3.962, 8.557, 19.609], [3.839, 1.246, 16.219], [9.205, 4.828, 21.488], [9.207, 3.572, 23.071], [11.019, 0.788, 19.826], [10.957, 2.424, 23.495], [3.956, 7.672, 23.494], [5.707, 2.101, 21.681], [10.957, 7.675, 23.495], [3.838, 7.247, 16.003], [11.026, 8.728, 19.736], [7.759, 3.181, 15.69], [9.205, 10.077, 21.483], [2.22, 8.371, 17.851], [3.904, 3.384, 19.493], [1.622, 0.346, 17.606], [6.368, 10.699, 17.458], [9.206, 7.352, 21.68], [3.996, 5.925, 19.868], [7.453, 6.011, 19.604], [7.524, 1.978, 18.184], [2.081, 5.851, 17.979], [7.38, 0.782, 19.803], [10.901, 2.033, 18.224], [7.456, 0.987, 21.971], [7.49, 3.463, 19.574], [9.24, 0.771, 17.894], [10.956, 10.116, 23.437], [2.208, 8.823, 23.067], [5.706, 10.074, 21.486], [2.208, 2.104, 21.68], [9.277, 9.827, 19.362], [2.223, 4.481, 19.425], [5.708, 4.825, 21.486], [7.458, 2.422, 23.497], [7.457, 10.114, 23.442], [5.707, 8.82, 23.07], [7.244, 5.831, 16.537], [9.206, 2.103, 21.68], [3.956, 0.987, 21.972], [3.871, 7.07, 18.07], [2.206, 7.352, 21.679], [5.661, 9.696, 19.375], [10.956, 6.238, 21.972], [5.708, 3.572, 23.069], [4.939, 4.855, 13.21], [5.726, 8.045, 17.937], [5.171, 4.098, 10.807], [2.12, 6.682, 13.982], [6.592, 9.955, 15.77], [3.709, 3.636, 15.076], [3.352, 7.762, 14.383], [6.188, 0.426, 12.309], [9.247, 3.319, 17.717], [2.299, 0.459, 15.889], [4.754, 7.463, 13.377], [9.394, 8.396, 17.855], [5.673, 2.444, 13.816], [4.0, 0.533, 19.724], [7.591, 8.558, 15.96], [8.573, 4.644, 16.196]]}, "run_times": ["melt and quench of 2 cells with the learned potential PET-MAD, 64 runs (160 atoms): 2,015 to 5,347 s each on 4 vCPUs (AMD EPYC, Intel Xeon).", "r²SCAN relaxation, 128 runs (160 atoms): 120 to 696 s each on 16 vCPUs (AMD EPYC, Intel Xeon).", "HSE06 single point, 4 runs (160 atoms): 704 to 788 s each on 16 vCPUs (AMD EPYC, Intel Xeon)."]}